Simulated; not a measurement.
{"title": "The residual resistivity of TaC (rock salt) with N on sites of C, 12.0 for each 100 of all its sites, which is 24% of its C sites", "composition, at.%": {"Ta": 50.0, "C": 38.0, "N": 12.0}, "the perfect crystal": "TaC (rock salt), Fm-3m (225)", "series": ["The residual resistivity of TaC (rock salt) with N on sites of C", "The residual resistivity of TaC (rock salt) with defects, about 12 for each 100 of all the crystal's sites", "The residual resistivity of carbides with N on sites of C, about 12 for each 100 of all the crystal's sites"], "method": "The Kubo–Greenwood formula, summed by our own script on the levels and velocities of plane-wave PAW DFT in VASP 6.6.1, in r²SCAN, PBEsol and LDA, all on structures that PBEsol relaxed at 520 eV on 2×2×2 k-points. Each method has one self-consistent run on each cell, on 8 other inequivalent k-points, at 400 eV, with a Gaussian smearing of 0.1 eV and the PBE PAW datasets C, N and Ta. The runs have no spin, and no moments were tried. A periodic cell conducts perfectly by itself, so each one's conductivity, as a mean over directions, was summed with an added scattering rate η of 0.1 to 0.5 eV (a Lorentzian's half width), and fitted to 1/(ρ + aη) + cη. The result is the cells' mean ρ, and the extrapolation is our own. The atoms are at rest, so it leaves out phonons, as well as grain boundaries, surfaces, spin–orbit coupling and localisation beyond the cell.", "structures found by": "Three supercells of different shapes each had 104 Ta and 104 C sites. In each, 25 random C atoms were replaced by N. Each cell was shaken and relaxed on the learned potential PET-MAD, and PBEsol then relaxed its atoms and its cell. The disorder is frozen in, and wasn't annealed. We didn't calculate whether the crystal would hold so much, or would hold it in this form, so a real film may instead have other defects, clusters or a second phase.", "our tests": "We compared about 680 of our results with about 3 defects for each 100 sites, in PBEsol, with the dilute limit by another method and program, which they needn't match exactly. In hosts with ample carriers, about 530 defects with no spin gave a median of 0.99 times that limit, with four fifths between 0.78 and 1.22 times, and all between 0.3 and 2.5. Another 70 weak scatterers, whose limit is under 5 µΩ·cm, gave 0.8 to 2.3 times, and 34 that were run with spin 0.2 to 1.9. In semimetals and other hosts with few carriers, 46 gave 0.1 to 3.3 times. That leaves out the cases that we call unresolved and ten whose guests lay in another place, and no larger amount was compared. The functionals share these errors, so their spread is no bound on them.", "lab check": "This method narrowly passed its lab check on crystals. r²SCAN (or PBEsol, for three with moments) was off by a factor of 1.32 on average, where our limit for passing is 1.35, against the measured residual resistivities of 21 crystals with 2 to 26% of vacancies or solutes. It gave 0.6 to 1.3 times the measured value, but 3.5 times for one nitride whose perfect crystal is unstable. It put in the right order all ten pairs that differ only in amount, and whose measured values differ by over 20%. None had interstitials or exchanged atoms, and none was of NiAl, TiN, Ru, Mo, Rh or Ir.", "results": {"r²SCAN": {"the residual resistivity, in µΩ·cm": 21.2, "the same from each cell alone, µΩ·cm": [24.2, 20.2, 19.3], "the same from η of 0.2 to 0.6 eV, µΩ·cm": 24.0, "the same for the perfect crystal, which should give zero, µΩ·cm": 0.1, "states at the Fermi level, per eV and atom": 0.32, "the perfect crystal's states there": 0.31}, "PBEsol": {"the residual resistivity, in µΩ·cm": 19.6, "the same from each cell alone, µΩ·cm": [22.3, 18.6, 18.0], "the same from η of 0.2 to 0.6 eV, µΩ·cm": 22.1, "the same for the perfect crystal, which should give zero, µΩ·cm": 0.1, "states at the Fermi level, per eV and atom": 0.34, "the perfect crystal's states there": 0.32}, "LDA": {"the residual resistivity, in µΩ·cm": 19.8, "the same from each cell alone, µΩ·cm": [22.5, 18.7, 18.3], "the same from η of 0.2 to 0.6 eV, µΩ·cm": 22.3, "the same for the perfect crystal, which should give zero, µΩ·cm": 0.1, "states at the Fermi level, per eV and atom": 0.34, "the perfect crystal's states there": 0.32}}, "the methods' range, as % of their mean": 8, "the resistivity over the number of defects for each 100 of all the sites, µΩ·cm": {"r²SCAN": 1.8, "PBEsol": 1.6, "LDA": 1.6}, "each element's rough share of the states at the Fermi level within the atoms' spheres, in r²SCAN, %": {"Ta": 85, "C": 11, "N": 4}, "the relaxed cells, in PBEsol": {"density, g/cm³": 14.8, "the perfect crystal's density, g/cm³": 14.6, "swelling over the perfect crystal with as many sites, % by volume (unsure by 0.5 points or more)": -0.8, "the largest principal strain of any cell against the perfect crystal, at equal volumes, % (unsure by up to 2 points)": 0.1, "rms move of the atoms from their sites, Å": 0.04, "shortest and typical distance from an atom of the first element to the nearest of the second, Å": {"N–N": [3.05, 3.08], "N–C": [3.07, 3.1], "N–Ta": [2.17, 2.22], "C–C": [3.1, 3.12], "C–Ta": [2.12, 2.17], "Ta–Ta": [2.98, 3.06]}}, "the first cell": {"vectors, Å": [[6.643, -8.854, 6.654], [-11.071, -6.646, -0.009], [4.419, -6.646, -11.086]], "atoms, Å": [["C", -2.2, -17.69, -4.47], ["C", -2.23, -8.87, -8.89], ["C", 6.63, -15.51, -2.23], ["C", 2.2, -11.06, -6.65], ["C", 4.42, -8.85, -6.64], ["C", -4.43, -13.3, -6.65], ["C", 2.2, -13.3, -4.42], ["C", 4.43, -11.07, -4.43], ["C", -4.44, -15.51, -4.43], ["C", 2.2, -15.5, -2.21], ["C", 4.43, -13.27, -2.22], ["C", -4.44, -8.86, -6.65], ["C", 4.43, -15.51, 0.01], ["C", 6.63, -13.26, -0.01], ["C", -2.21, -11.06, -6.67], ["C", -0.01, -8.87, -6.66], ["C", 2.21, -6.65, -6.64], ["C", -6.66, -11.07, -6.68], ["C", -2.21, -13.32, -4.44], ["C", -0.02, -11.05, -4.43], ["C", -4.44, -11.07, -4.44], ["C", 2.2, -11.07, -2.23], ["C", 4.43, -8.87, -2.21], ["C", -4.45, -13.29, -2.24], ["C", -0.02, -15.51, -0.01], ["C", 2.22, -13.28, 0.02], ["C", -4.43, -15.5, -0.01], ["C", -4.41, -6.65, -4.43], ["C", -2.23, -15.51, 2.2], ["C", -0.01, -6.66, -4.43], ["C", 2.22, -4.42, -4.43], ["C", -6.65, -8.87, -4.41], ["C", -2.21, -11.08, -2.23], ["C", 2.21, -6.64, -2.24], ["C", -2.2, -13.3, -0.02], ["C", 0.01, -11.08, 0.0], ["C", 2.21, -8.86, 0.01], ["C", 4.42, -6.63, 0.0], ["C", -4.43, -11.08, 0.0], ["C", 0.01, -13.29, 2.22], ["C", 4.42, -8.85, 2.21], ["C", -4.42, -13.28, 2.21], ["C", -6.64, -6.65, -2.23], ["C", 2.22, -13.28, 4.41], ["C", 4.43, -11.08, 4.45], ["C", -4.43, -15.5, 4.43], ["C", -4.44, -8.86, -2.22], ["C", -2.21, -6.65, -2.23], ["C", -8.87, -8.87, -2.24], ["C", -2.23, -8.85, 0.01], ["C", -0.01, -6.64, -0.01], ["C", 2.2, -4.44, -0.02], ["C", -6.64, -8.85, -0.01], ["C", -2.21, -11.07, 2.21], ["C", 0.01, -8.86, 2.21], ["C", 2.2, -6.64, 2.21], ["C", -6.63, -11.07, 2.23], ["C", -2.21, -13.3, 4.43], ["C", 0.02, -11.07, 4.43], ["C", 2.21, -8.86, 4.42], ["C", 4.43, -6.65, 4.44], ["C", -0.01, -17.71, -6.67], ["C", -6.63, -4.46, 0.01], ["C", -0.01, -19.93, -4.42], ["C", -2.22, -4.44, 0.01], ["C", 0.01, -2.21, -0.01], ["C", -2.22, -6.63, 2.21], ["C", 0.0, -4.43, 2.22], ["C", -4.44, -15.5, -8.88], ["C", 2.21, -15.5, -6.67], ["C", 4.42, -13.29, -6.65], ["C", 6.63, -11.07, -6.64], ["C", 2.19, -17.7, -4.43], ["C", 4.43, -15.5, -4.44], ["C", 6.64, -13.3, -4.41], ["C", 2.21, -8.85, -8.9], ["C", 4.42, -6.62, -8.87], ["C", -4.44, -11.08, -8.88], ["C", -0.02, -13.3, -6.65], ["N", 8.85, -13.25, -2.2], ["N", -0.03, -17.69, -2.24], ["N", -0.02, -15.49, -4.41], ["N", 6.64, -11.09, -2.2], ["N", -2.22, -15.5, -2.22], ["N", -2.21, -17.73, -0.06], ["N", 2.22, -8.85, -4.42], ["N", 4.41, -6.65, -4.43], ["N", 0.0, -13.3, -2.25], ["N", 4.45, -11.1, 0.05], ["N", 4.45, -13.26, 2.22], ["N", 6.64, -11.11, 2.22], ["N", -2.2, -8.85, -4.42], ["N", 0.0, -8.88, -2.25], ["N", -6.65, -11.11, -2.24], ["N", 2.24, -11.09, 2.21], ["N", -0.01, -4.45, -2.25], ["N", 6.63, -17.72, -4.41], ["N", 8.86, -15.48, -4.42], ["N", -4.46, -6.63, 0.05], ["N", -8.86, -6.64, -0.01], ["N", -4.46, -8.83, 2.23], ["N", -2.21, -15.48, -6.69], ["N", -2.19, -13.3, -8.86], ["N", -0.04, -11.1, -8.89], ["Ta", 6.65, -13.3, -6.63], ["Ta", 2.21, -19.87, -4.45], ["Ta", 4.38, -17.75, -4.45], ["Ta", 6.6, -15.47, -4.46], ["Ta", 8.86, -13.2, -4.45], ["Ta", 0.05, -13.3, -8.78], ["Ta", 2.22, -11.05, -8.87], ["Ta", 4.44, -8.84, -8.89], ["Ta", -2.23, -17.74, -6.63], ["Ta", 0.04, -15.5, -6.63], ["Ta", 2.19, -13.29, -6.65], ["Ta", 4.41, -11.07, -6.66], ["Ta", -0.01, -17.76, -4.5], ["Ta", 2.25, -15.5, -4.44], ["Ta", 4.42, -13.26, -4.43], ["Ta", 6.67, -11.1, -4.46], ["Ta", 0.06, -19.94, -2.21], ["Ta", 2.21, -17.72, -2.22], ["Ta", 4.41, -15.51, -2.2], ["Ta", 6.6, -13.35, -2.19], ["Ta", -4.45, -13.3, -8.83], ["Ta", -2.3, -11.05, -8.88], ["Ta", 0.0, -8.81, -8.8], ["Ta", 2.21, -6.69, -8.83], ["Ta", -4.46, -15.5, -6.65], ["Ta", -2.22, -13.23, -6.62], ["Ta", 0.0, -11.09, -6.62], ["Ta", 2.21, -8.84, -6.69], ["Ta", 4.42, -6.63, -6.7], ["Ta", -2.29, -15.53, -4.44], ["Ta", -0.01, -13.24, -4.52], ["Ta", 2.19, -11.12, -4.41], ["Ta", 4.49, -8.91, -4.42], ["Ta", -2.23, -17.69, -2.32], ["Ta", 0.02, -15.5, -2.15], ["Ta", 2.26, -13.29, -2.2], ["Ta", 4.38, -11.04, -2.24], ["Ta", 0.02, -17.72, 0.02], ["Ta", 2.21, -15.49, 0.0], ["Ta", 4.41, -13.34, -0.04], ["Ta", 6.67, -11.05, 0.0], ["Ta", -4.43, -11.09, -6.65], ["Ta", -2.24, -8.86, -6.69], ["Ta", 0.0, -6.63, -6.65], ["Ta", 2.2, -4.48, -6.6], ["Ta", -4.4, -13.27, -4.46], ["Ta", -2.22, -11.12, -4.44], ["Ta", 0.01, -8.85, -4.52], ["Ta", 2.15, -6.6, -4.44], ["Ta", -4.47, -15.47, -2.22], ["Ta", -2.26, -13.26, -2.24], ["Ta", -0.01, -11.07, -2.22], ["Ta", 2.27, -8.85, -2.16], ["Ta", 4.41, -6.71, -2.18], ["Ta", -2.23, -15.47, 0.06], ["Ta", 0.02, -13.29, 0.01], ["Ta", 2.19, -11.08, -0.07], ["Ta", 4.44, -8.84, 0.0], ["Ta", -2.17, -17.73, 2.23], ["Ta", 0.0, -15.51, 2.18], ["Ta", 2.18, -13.33, 2.23], ["Ta", 4.44, -11.01, 2.31], ["Ta", -6.66, -11.04, -4.51], ["Ta", -4.49, -8.86, -4.43], ["Ta", -2.18, -6.62, -4.43], ["Ta", 0.04, -4.49, -4.5], ["Ta", -4.39, -11.08, -2.22], ["Ta", -2.26, -8.87, -2.15], ["Ta", 0.0, -6.68, -2.22], ["Ta", 2.21, -4.43, -2.24], ["Ta", -4.43, -13.29, -0.03], ["Ta", -2.2, -11.08, -0.01], ["Ta", 0.0, -8.87, 0.02], ["Ta", 2.19, -6.64, -0.02], ["Ta", -4.45, -15.48, 2.19], ["Ta", -2.19, -13.29, 2.21], ["Ta", -0.04, -11.07, 2.22], ["Ta", 2.23, -8.83, 2.21], ["Ta", 4.43, -6.66, 2.21], ["Ta", -2.22, -15.52, 4.36], ["Ta", 0.02, -13.29, 4.45], ["Ta", 2.23, -11.07, 4.45], ["Ta", 4.43, -8.88, 4.4], ["Ta", -6.65, -8.82, -2.18], ["Ta", -4.41, -6.64, -2.24], ["Ta", -2.26, -4.43, -2.17], ["Ta", -0.01, -2.16, -2.18], ["Ta", -6.65, -11.04, 0.03], ["Ta", -4.44, -8.91, -0.05], ["Ta", -2.19, -6.63, -0.03], ["Ta", -0.02, -4.43, 0.03], ["Ta", -4.41, -11.09, 2.22], ["Ta", -2.19, -8.85, 2.19], ["Ta", -0.03, -6.65, 2.22], ["Ta", 2.22, -4.42, 2.23], ["Ta", -4.43, -13.3, 4.45], ["Ta", -2.2, -11.07, 4.44], ["Ta", -0.01, -8.86, 4.43], ["Ta", -8.85, -8.92, -0.02], ["Ta", -6.67, -6.66, -0.03], ["Ta", -4.42, -4.42, -0.08], ["Ta", -2.18, -2.26, -0.04], ["Ta", -6.64, -13.28, -11.08], ["Ta", -6.71, -8.89, 2.12]]}, "run_times": ["relaxations with the learned potential PET-MAD, and not DFT, 4 runs (208 atoms): 23 to 41 s each on 4 vCPUs (AMD EPYC, Intel Xeon).", "PBEsol relaxation, in VASP, 4 runs (208 atoms): 468 to 2,904 s each on 32 vCPUs (AMD EPYC).", "r²SCAN single point with optical matrix elements, in VASP, 6 runs (208 atoms): 1,004 to 1,759 s each on 32 vCPUs (AMD EPYC, Intel Xeon).", "PBEsol single point with optical matrix elements, in VASP, 6 runs (208 atoms): 798 to 1,372 s each on 32 vCPUs (AMD EPYC).", "LDA single point with optical matrix elements, in VASP, 6 runs (208 atoms): 655 to 1,453 s each on 32 vCPUs (AMD EPYC, Intel Xeon)."]}